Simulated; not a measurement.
{"formula": "Sc9In3O2", "space_group": "P-3m1", "property": "magnetic ground state among collinear orders", "method": {"name": "r²SCAN", "program": "dft", "known_error": "On metals with no moment on V to Ni or in an f shell in our tests, it told rightly whether a magnet has a net moment or is an antiferromagnet in 4 of 7, gave moments to 7 of 18 that have no magnetic order, and made weak magnets' moments several times too large. Its competing phases and elements may have used one too. Put on one zero, their energies agreed within 0.13 meV per atom in nine of ten, but about one magnetic run in fifty ended in another state."}, "notes": ["The moments are spins alone, and a site's is that within a sphere whose radius is about 0.4 of its atom's shortest bond.", "A label such as Sc2 counts that element's sites, in the structure's order.", "The polarisation is averaged over about 0.1 eV.", "r²SCAN can give a metal moments that are too large, or that the real one lacks, and can choose the wrong order."], "caution": "Some of these results are doubtful; see the notes after them.", "structure": {"cell": {"a": 6.321, "c": 7.745}, "sites": [["Sc", "3e", 0.5, 0, 0], ["Sc", "6i", 0.1665, 0.8335, 0.3329], ["In", "1a", 0, 0, 0], ["In", "2d", "1/3", "2/3", 0.6663], ["O", "2d", "1/3", "2/3", 0.1608]], "relaxed_in": "r²SCAN", "starting_structure": "a calculated one from the Alexandria database"}, "values": {"magnetic_order": "ferromagnetic", "kind_of_order_is_decided_in_this_method": true, "net_moment_μB_per_formula_unit": 3.75, "magnetisation_T": 0.16, "site_moments_μB": {"Sc2": 0.28, "In2": -0.03}, "spin_polarisation_at_fermi_level_percent": 11, "list_of_orders": [{"order": "parallel spins", "energy_meV_per_magnetic_atom": 0}, {"order": "spins opposed in none of the bridged Sc2–Sc2 pairs at 3.16 Å and 1/5 of the Sc2–Sc2 pairs at 5.48 Å", "energy_meV_per_magnetic_atom": 4.7}, {"order": "spins opposed in 2/3 of the bridged Sc2–Sc2 pairs at 3.16 Å and 73% of the Sc2–Sc2 pairs at 5.48 Å", "energy_meV_per_magnetic_atom": 12.3}]}, "ground_state": {"method": "r²SCAN", "program": "dft", "energy_above_hull_meV_per_atom": 9}, "notes_on_the_results": {"notes": ["By their coarse meshes of k-points, the list's energies can be several meV off.", "This is the lowest state found from 14 collinear starts. The list's distances and energies, per magnetic atom, are from rougher runs with fewer k-points, on the structure relaxed from parallel spins. With the full k-points, and relaxed only where that promised a gain, the best other state lies 4.2 meV per magnetic atom higher. The list leaves out the state without moments, which lies at +38. The atoms that count as magnetic here are 2/3 of the Sc."]}}